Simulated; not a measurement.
{"material": "A free film of wurtzite (P6₃mc) GaN with (0001) faces, 6 layers of cations thick, in a 2×2 cell, at its crystal's own lattice, with 1 × (N³⁻ added on the polarisation's positive face and N³⁻ taken off on its negative one) in the cell", "series": ["A free film of a compound in the phase wurtzite (P6₃mc) with (0001) faces, 6 layers of cations thick, in a 2×2 cell, at its crystal's own lattice, with 1 × (N³⁻ added on the polarisation's positive face and N³⁻ taken off on its negative one) in the cell. What changes is the compound.", "A free film of wurtzite (P6₃mc) GaN with (0001) faces, in a 2×2 cell, at its crystal's own lattice, with 1 × (N³⁻ added on the polarisation's positive face and N³⁻ taken off on its negative one) in the cell. What changes is the thickness.", "A free film of wurtzite (P6₃mc) GaN with (0001) faces, 6 layers of cations thick, in a 2×2 cell, at its crystal's own lattice. What changes is what cancels the polarisation's bound charge."], "method": "Plane-wave PAW DFT in VASP 6.6.1, with static nuclei and a 600 eV cutoff, on a neutral periodic film of Ga24N24 with 14 Å of vacuum and a dipole correction. It was cut from the crystal's r²SCAN+rVV10 structure (indexed on a cell of 3.185, 3.185 and 5.188 Å at 90.0°, 90.0° and 120.0°), with a face of 6.369 × 6.369 Å at 60.0°. Energies are on a 3×3 k-mesh. There is no vibrational energy, substrate or electrode. The learned potential PET-MAD, with an electrostatic term of ours, relaxed 738 arrangements of a face on 1 cut of the crystal, with the inside held, and then 24 whole films. With its steps, r²SCAN+rVV10 relaxed 2 structures, and this is the lowest that keeps the phase. The others ended +0.09 eV from it. No larger cell was searched, and no other phase unless the film fell into it. Its cations were cut only as they can be in the face's smallest cell. Every atom was free, with no symmetry. The other functionals' values are single points on that structure and on its crystal's. By our own marks, a film keeps its phase if at most a twentieth of its middle layers' bonds break, as few are new, and as vectors they lie within 0.28 Å of the crystal's on average. A bond that moves by over 1.2 Å counts as broken.", "known_errors": ["We have no measured energy for this sort of ending.", "The crystals' ionisation energies in HSE06, one-shot or self-consistent, against 9 from photoemission on oxides and GaN: 7% off on average (our mark is 10%), and 3 are too large in size; the changes between them are 71% off (mark 50%), and 24 of 27 go the right way. This missed our marks.", "A search with twice the effort, from another seed, found a lower form, by over 0.02 J/m², in 3 of 34 films with an ending or moved ions that keep their phase. The largest gain was 0.09 J/m², or 8% of their mean surface energy.", "The records give the forms so found, but a film with no such start may have missed as much.", "In PBEsol, Quantum ESPRESSO's energies for each area differ from VASP's by 1.1% on average, in 82 of our bare films.", "On average over the 22 of our bare GaN films that had both, one-shot HSE06 differs from self-consistent HSE06 by 0.2% in the energy for each area, +0.15 eV (+2.4%) in the ionisation energy and -0.00 eV (-0.1%) in the gap."], "doubts": ["Some of these results are doubtful; see the notes after them."], "thickness_at_the_crystal's_density_nm": 1.56, "r²SCAN+rVV10_phase": "Of the 48 bonds that its middle has as cut, it has broken 0, and it has made 0 new. As vectors they lie 0.04 Å from the crystal's. The coordination there is 4.0. So it keeps its phase.", "energies": {"about": "The film's energy over that of its crystal, for the area of its two faces, so it's their mean.", "surface_energy_J_per_m2": {"r²SCAN+rVV10": 3.034, "r²SCAN": 2.801, "PBEsol": 2.645, "LDA": 2.838, "spread_as_percent_of_the_main_value": 13}, "the_compound's_usual_phase": "wurtzite (P6₃mc)", "the_film's_energy_over_that_phase's_crystal_meV_per_cation": {"r²SCAN+rVV10": 554.3, "r²SCAN": 511.9, "PBEsol": 483.4, "LDA": 518.7}, "energy_of_the_change_from_the_bare_film_eV": {"for": "each pair of charges", "r²SCAN+rVV10": -2.073, "r²SCAN": -2.171, "PBEsol": -1.926, "LDA": -1.685, "methods_agree_on_the_sign": "yes"}}, "r²SCAN+rVV10_stress": {"about": "The film's stress beyond its crystal's, as the mean of its two faces. It's positive where a face would shrink, and x is along the cell's first axis.", "surface_stress_N_per_m": {"xx": -0.52, "yy": -0.52, "xy": 0.0}}, "r²SCAN+rVV10_polarisation": {"the_crystal's_bound_charge_by_formal_charges": "2.96 e on each face of the cell (135 μC/cm²), positive on the top", "opposite_charge_of_the_moved_ions_e": 3, "cations'_mean_shift_against_the_anions_along_x_y_and_the_normal_A": {"in_the_crystal": [0.0, 0.0, 0.64], "in_the_film's_middle": [0.0, 0.0, 0.621]}, "about_that_shift": "The film's is the crystal's, plus the mean change in each middle cation's offset from the centre of the 5 anions that are its nearest in the unstrained crystal.", "that_shift_in_the_middle_along_the_crystal's_as_percent_of_it": 97}, "levels_eV": {"the_top's_vacuum_over_the_bottom's": {"r²SCAN+rVV10": -1.1, "r²SCAN": -1.12, "PBEsol": -1.01, "LDA": -1.05}, "a_triplet's_energy_over_this_state_in_r²SCAN+rVV10": "about 0.8. "}, "r²SCAN+rVV10_structure": {"about": "Coordinations are Hoppe's effective ones, with their weighted bond lengths. An anion's charge is Bader's, with its hydrogens'. A face's anions are those down to 1.2 Å under its outer layer of cations.", "space_group_within_0.05_A": "Cm", "its_cut_leaves_two_like_faces": false, "the_crystal": {"coordination": 4.0, "bond_A": 1.949, "bader_charge_e": 1.62, "anions": ["8 N on 4 cations at 1.95 Å, -1.62 e"]}, "layers_of_cations_from_the_top": {"coordination": [3.7, 3.9, 4.0, 4.0, 4.0, 3.1], "bond_A": [1.965, 1.952, 1.948, 1.947, 1.944, 1.884], "bader_charge_e": [1.55, 1.61, 1.62, 1.62, 1.62, 1.48]}, "spacings_between_them_A": [2.609, 2.595, 2.591, 2.592, 2.59], "their_changes_from_the_crystal's_percent": [0.6, 0.0, -0.1, -0.1, -0.1], "each_face's_anions_and_any_foreign_ones_inside": {"top": ["1 N on 3 cations at 1.99 Å, -1.36 e", "4 N on 4 cations at 1.97 Å, -1.58 e"], "bottom": ["3 N on 3 cations at 1.86 Å, -1.49 e"]}, "cell_A": [[6.369, 0.0, 0.0], [3.185, 5.516, 0.0], [0.0, 0.0, 28.8]], "fractional_positions": {"N": "0.5008 0.5007 0.7571; 0.1675 0.1674 0.7040; 0.6692 0.6691 0.6875; 0.6693 0.1638 0.6875; 0.1639 0.6692 0.6875; 0.3306 0.3305 0.6012; 0.3307 0.8410 0.6012; 0.8411 0.3306 0.6012; 0.8341 0.8340 0.5992; 0.1692 0.6666 0.5110; 0.6667 0.1691 0.5110; 0.6667 0.6665 0.5107; 0.1675 0.1674 0.5101; 0.8349 0.8348 0.4211; 0.3344 0.3343 0.4209; 0.8345 0.3332 0.4206; 0.3333 0.8345 0.4206; 0.6680 0.6679 0.3321; 0.6645 0.1692 0.3308; 0.1693 0.6644 0.3308; 0.1696 0.1695 0.3308; 0.3405 0.8312 0.2431; 0.8314 0.3404 0.2431; 0.8315 0.8314 0.2429", "Ga": "0.3513 0.3512 0.7183; 0.3513 0.7998 0.7183; 0.7999 0.3512 0.7183; 0.8341 0.8340 0.6971; 0.1674 0.1673 0.6291; 0.6661 0.6660 0.6202; 0.6662 0.1699 0.6202; 0.1700 0.6661 0.6202; 0.3324 0.3323 0.5326; 0.3326 0.8376 0.5326; 0.8377 0.3325 0.5326; 0.8340 0.8339 0.5315; 0.1683 0.6674 0.4426; 0.6675 0.1682 0.4426; 0.6672 0.6671 0.4421; 0.1674 0.1673 0.4420; 0.3346 0.3345 0.3528; 0.8326 0.8325 0.3525; 0.3385 0.8322 0.3521; 0.8323 0.3384 0.3521; 0.1466 0.7097 0.2628; 0.7098 0.1465 0.2628; 0.1468 0.1467 0.2628; 0.6679 0.6678 0.2612"}}, "notes_on_the_results": {"doubts": ["The gap of the film is closed in r²SCAN+rVV10, so electrons may have moved between its faces or into empty states. Its k-mesh is then too coarse, so its energies and the vacuum's step are unsure, and no band edge is given."]}, "run_times": ["a crystal's r²SCAN+rVV10 relaxation in VASP, with steps from PET-MAD (4 atoms): 391 s on 8 vCPUs (AMD EPYC).", "a search of the faces with the learned potential PET-MAD, 5 runs (12 to 48 atoms): 56 to 168 s each on 16 vCPUs (Intel Xeon).", "a film's r²SCAN+rVV10 relaxation in VASP, with steps from PET-MAD, 4 runs (48 atoms): 1,625 to 3,419 s each on 16 vCPUs (AMD EPYC, Intel Xeon).", "relaxations with the learned potential PET-MAD, 2 runs (12 to 48 atoms): 27 to 34 s each on 8 vCPUs (AMD EPYC, Intel Xeon).", "a film's single points in VASP, in r²SCAN+rVV10, r²SCAN, PBEsol and the LDA, with Bader's charges by critic2 (48 atoms): 3,277 s on 16 vCPUs (AMD EPYC).", "a film's r²SCAN+rVV10 single point in VASP, as a triplet (48 atoms): 2,176 s on 16 vCPUs (Intel Xeon).", "a crystal's single points in VASP, in r²SCAN+rVV10, r²SCAN, PBEsol and the LDA, with Bader's charges by critic2 (16 atoms): 402 s on 16 vCPUs (AMD EPYC).", "a crystal's single points in VASP, in r²SCAN+rVV10, r²SCAN, PBEsol and the LDA, with Bader's charges by critic2, 2 runs (4 atoms): 160 to 286 s each on 8 vCPUs (AMD EPYC).", "a film's r²SCAN+rVV10 relaxation in VASP, with steps from PET-MAD, 3 runs (12 atoms): 466 to 2,249 s each on 8 vCPUs (AMD EPYC, Intel Xeon).", "a film's single points in VASP, in r²SCAN+rVV10, r²SCAN, PBEsol and the LDA, with Bader's charges by critic2 (12 atoms): 1,601 s on 8 vCPUs (AMD EPYC).", "a film's r²SCAN+rVV10 single point in VASP, as a triplet (12 atoms): 935 s on 8 vCPUs (AMD EPYC).", "a crystal's one-shot HSE06 single point in VASP, after one in r²SCAN+rVV10 (4 atoms): 320 s on 8 vCPUs (AMD EPYC).", "a crystal's one-shot HSE06 single point in VASP, after one in r²SCAN+rVV10 (16 atoms): 633 s on 16 vCPUs (AMD EPYC)."]}